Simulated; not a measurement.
{"formula": "Nb2Fe3Ir", "space_group": "R-3m", "property": "relaxed structure and formation energy", "method": {"name": "r²SCAN", "program": "dft", "known_error": "On magnetic metals in our tests, it missed measured formation enthalpies by 0.08 eV per atom and volumes by 2% on average. Its competing phases and elements may have used any of our builds. Put on one zero, their energies agreed within 0.13 meV per atom in nine of ten, but about one magnetic run in fifty ended in another state."}, "notes": ["A learned potential took the relaxation's first steps, and DFT finished it. No distortion of lower symmetry was looked for, except any that an order of spins or orbitals brings, so the crystal may be unstable against one.", "The values with spin–orbit coupling rest on a further run, with no atom moved and the spins started along c. All the others leave it out.", "The hull is built from a list of measured and predicted phases of these elements, in the same method. Most of those were relaxed by a learned potential and then loosely by DFT, which in a few left the potential's cell as it was.", "In our tests the cohesive energies of 22 transition metals missed by 0.4 eV per atom on average, and a compound carries its elements' errors in proportion.", "The states at the Fermi level are averaged over about 0.1 eV.", "The formation energy is relative to bcc Nb, ferromagnetic bcc Fe and fcc Ir.", "Our list of phases has no other structure of this formula, so none was compared.", "r²SCAN puts the magnetic metals Cr, Fe and Co too low in energy beside many of their compounds, so one that has been made can seem unstable, most of all where that element is among its competing phases. In our tests, the formation energies of CoSb, Co₂P, Zr₂Co, HfCo₂, FeGe, FeSi and Cr₃Si lay about 0.1 to 0.2 eV per atom above measured ones, but those of Pt's alloys with Cr or Fe (CrPt₃, FePt, FePt₃ and Fe₃Pt) lay about as far below.", "r²SCAN can give a metal moments that are too large, or that the real one lacks, and can choose the wrong order."], "values": {"formation_energy_eV_per_atom": -0.206, "energy_above_hull_meV_per_atom": 55, "cohesive_energy_eV_per_atom": 5.87, "band_gap_eV": 0.0, "states_at_fermi_level_per_eV_per_atom": 0.95, "unenhanced_sommerfeld_coefficient_mJ_per_K2_per_mol_of_atoms": 2.24, "density_g_per_cm3": 10.53, "volume_Å3_per_atom": 14.34, "magnetic_order": "antiferromagnetic", "kind_of_order_is_decided_in_this_method": true, "net_moment_μB_per_formula_unit": 0.0, "formation_energy_with_spin_orbit_eV_per_atom": -0.215, "band_gap_with_spin_orbit_eV": 0.0, "states_at_fermi_level_with_spin_orbit_per_eV_per_atom": 0.92, "dimensions_of_bonding": 3, "is_polar": false, "nearest_neighbours_Å": {"Fe–Fe": 2.44, "Fe–Ir": 2.52, "Nb–Ir": 2.86}, "neighbours": {"Nb": "3 Ir at 2.86 Å, 9 Fe (6 at 2.91 and 3 at 2.95 Å) and 4 Nb (3 at 2.99 and 1 at 3.17 Å)", "Fe": "4 Fe at 2.44 Å, 2 Ir at 2.52 Å and 6 Nb (4 at 2.91 and 2 at 2.95 Å) [icosahedron]", "Ir": "6 Fe at 2.52 Å and 6 Nb at 2.86 Å [icosahedron]"}, "lowest_mixture_of_other_formulas": [{"formula": "Fe", "share_of_atoms": 0.5}, {"formula": "Nb3Ir", "space_group": "Pm-3n", "share_of_atoms": 0.333, "formation_energy_eV_per_atom": -0.487, "structure_is_from": "the Materials Project"}, {"formula": "NbIr", "space_group": "Cmcm", "share_of_atoms": 0.167, "formation_energy_eV_per_atom": -0.59}], "energy_above_that_mixture_meV_per_atom": 55}, "structure": {"cell": {"a": 4.88, "c": 12.518}, "sites": [["Nb", "6c", 0, 0, 0.3734], ["Fe", "9d", 0.5, 0, 0.5], ["Ir", "3a", 0, 0, 0]], "relaxed_in": "r²SCAN", "before_relaxation": {"source": "a calculated one from the Alexandria database", "space_group": "R-3m", "cell": {"a": 4.809, "c": 12.62}, "sites": [["Nb", "6c", 0, 0, 0.3827], ["Fe", "9d", 0.5, 0, 0.5], ["Ir", "3a", 0, 0, 0]]}}, "run_times": {"relaxation_and_ground_state": ["The learned potential PET-OMat, first guess at the structure, which DFT may not use (6 atoms): 7 s on 4 vCPUs (Intel Xeon).", "r²SCAN single point, 6 runs: from 6 s (6 atoms, 8×8×8 k-mesh, light settings) to 28 s (6 atoms, 8×8×8 k-mesh, spin-polarised, light settings) on 4 vCPUs (AMD EPYC), summing to 98 s.", "r²SCAN single point, 6 runs (12 atoms, spin-polarised): from 13 s (500 k-points) to 18 s (256 k-points, light settings) on 16 vCPUs (AMD EPYC), summing to 94 s.", "r²SCAN relaxation, 3 runs (spin-polarised): from 9 s (6 atoms, 448 k-points, 7 steps) to 19 s (6 atoms, 432 k-points, 8 steps) on 16 vCPUs (AMD EPYC), summing to 41 s.", "r²SCAN single point with band energies (12 atoms, 500 k-points, bands at 150 k-points, spin-polarised): 24 s on 16 vCPUs (Intel Xeon).", "r²SCAN single point with density of states (12 atoms, 108 k-points, 864-point k-mesh for the density of states, spin-polarised): 15 s on 16 vCPUs (AMD EPYC).", "r²SCAN+SOC single point with density of states (12 atoms, 108 k-points, 864-point k-mesh for the density of states): 24 s on 16 vCPUs (AMD EPYC).", "Together these used 60 vCPU-minutes."]}}